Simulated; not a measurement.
{"formula": "C36H34O2", "space_group": "P-1", "property": "electric field gradients and quadrupole couplings", "method": {"name": "r²SCAN+rVV10", "program": "dft", "known_error": "In our tests on 74 crystals, 83 quadrupole couplings of various elements lay typically 10% from the measured ones, and within 25% four times in five, though small ones can be far off."}, "notes": ["The gradients are for atoms at rest. Vzz is the tensor's principal value of largest size. A coupling is the size of eQVzz/h, for the isotope's tabulated quadrupole moment Q (Stone, IAEA, INDC(NDS)-0833, 2021). A site's number counts its element's sites in the structure's order.", "Our tests had no ²H. Where water or a CH₃, NH₃ or NH₄ group turns, a measured coupling is an average, and can be far smaller."], "caution": "The crystal's structure or ground state is in some doubt; see the notes after the results.", "values": {"sites": {"C1": {"Vzz_1e21_V_per_m2": 2.54, "asymmetry": 0.49}, "C2": {"Vzz_1e21_V_per_m2": 2.25, "asymmetry": 0.37}, "C3": {"Vzz_1e21_V_per_m2": 2.82, "asymmetry": 0.28}, "C4": {"Vzz_1e21_V_per_m2": 2.42, "asymmetry": 0.51}, "C5": {"Vzz_1e21_V_per_m2": -3.63, "asymmetry": 0.11}, "C6": {"Vzz_1e21_V_per_m2": 2.2, "asymmetry": 0.29}, "C7": {"Vzz_1e21_V_per_m2": 1.76, "asymmetry": 0.11}, "C8": {"Vzz_1e21_V_per_m2": 2.24, "asymmetry": 0.17}, "C9": {"Vzz_1e21_V_per_m2": 2.59, "asymmetry": 0.11}, "C10": {"Vzz_1e21_V_per_m2": 3.2, "asymmetry": 0.06}, "C11": {"Vzz_1e21_V_per_m2": 2.68, "asymmetry": 0.12}, "C12": {"Vzz_1e21_V_per_m2": 4.32, "asymmetry": 0.09}, "C13": {"Vzz_1e21_V_per_m2": 2.62, "asymmetry": 0.38}, "C14": {"Vzz_1e21_V_per_m2": 2.95, "asymmetry": 0.21}, "C15": {"Vzz_1e21_V_per_m2": 0.51, "asymmetry": 0.26}, "C16": {"Vzz_1e21_V_per_m2": 2.95, "asymmetry": 0.23}, "C17": {"Vzz_1e21_V_per_m2": 2.96, "asymmetry": 0.31}, "C18": {"Vzz_1e21_V_per_m2": -0.7, "asymmetry": 0.57}, "H1": {"Vzz_1e21_V_per_m2": 2.83, "asymmetry": 0.07, "isotope": "2H", "quadrupole_coupling_size_MHz": 0.195, "highest_NQR_line_MHz": 0.15}, "H2": {"Vzz_1e21_V_per_m2": 2.8, "asymmetry": 0.08, "isotope": "2H", "quadrupole_coupling_size_MHz": 0.193, "highest_NQR_line_MHz": 0.149}, "H3": {"Vzz_1e21_V_per_m2": 2.83, "asymmetry": 0.06, "isotope": "2H", "quadrupole_coupling_size_MHz": 0.195, "highest_NQR_line_MHz": 0.149}, "H4": {"Vzz_1e21_V_per_m2": 2.93, "asymmetry": 0.1, "isotope": "2H", "quadrupole_coupling_size_MHz": 0.202, "highest_NQR_line_MHz": 0.157}, "H5": {"Vzz_1e21_V_per_m2": 2.61, "asymmetry": 0.07, "isotope": "2H", "quadrupole_coupling_size_MHz": 0.18, "highest_NQR_line_MHz": 0.138}, "H6": {"Vzz_1e21_V_per_m2": 2.88, "asymmetry": 0.07, "isotope": "2H", "quadrupole_coupling_size_MHz": 0.199, "highest_NQR_line_MHz": 0.152}, "H7": {"Vzz_1e21_V_per_m2": 2.82, "asymmetry": 0.03, "isotope": "2H", "quadrupole_coupling_size_MHz": 0.195, "highest_NQR_line_MHz": 0.148}, "H8": {"Vzz_1e21_V_per_m2": 2.91, "asymmetry": 0.07, "isotope": "2H", "quadrupole_coupling_size_MHz": 0.201, "highest_NQR_line_MHz": 0.155}, "H9": {"Vzz_1e21_V_per_m2": 2.88, "asymmetry": 0.06, "isotope": "2H", "quadrupole_coupling_size_MHz": 0.199, "highest_NQR_line_MHz": 0.152}, "H10": {"Vzz_1e21_V_per_m2": 2.85, "asymmetry": 0.06, "isotope": "2H", "quadrupole_coupling_size_MHz": 0.197, "highest_NQR_line_MHz": 0.15}, "H11": {"Vzz_1e21_V_per_m2": 2.74, "asymmetry": 0.01, "isotope": "2H", "quadrupole_coupling_size_MHz": 0.189, "highest_NQR_line_MHz": 0.143}, "H12": {"Vzz_1e21_V_per_m2": 2.84, "asymmetry": 0.02, "isotope": "2H", "quadrupole_coupling_size_MHz": 0.196, "highest_NQR_line_MHz": 0.148}, "H13": {"Vzz_1e21_V_per_m2": 2.91, "asymmetry": 0.08, "isotope": "2H", "quadrupole_coupling_size_MHz": 0.201, "highest_NQR_line_MHz": 0.154}, "H14": {"Vzz_1e21_V_per_m2": 2.6, "asymmetry": 0.07, "isotope": "2H", "quadrupole_coupling_size_MHz": 0.18, "highest_NQR_line_MHz": 0.138}, "H15": {"Vzz_1e21_V_per_m2": 2.69, "asymmetry": 0.02, "isotope": "2H", "quadrupole_coupling_size_MHz": 0.186, "highest_NQR_line_MHz": 0.14}, "H16": {"Vzz_1e21_V_per_m2": 2.89, "asymmetry": 0.06, "isotope": "2H", "quadrupole_coupling_size_MHz": 0.2, "highest_NQR_line_MHz": 0.153}, "H17": {"Vzz_1e21_V_per_m2": 2.75, "asymmetry": 0.03, "isotope": "2H", "quadrupole_coupling_size_MHz": 0.19, "highest_NQR_line_MHz": 0.144}, "O": {"Vzz_1e21_V_per_m2": 17.0, "asymmetry": 0.71, "Vzz_axis": "at 30° to its shortest bond (to C)", "isotope": "17O", "quadrupole_coupling_size_MHz": 10.6, "highest_NQR_line_MHz": 2.93}}}, "structure": {"cell": {"a": 4.963, "b": 8.975, "c": 15.194, "alpha": 72.95, "beta": 82.32, "gamma": 77.32}, "sites": [["C", "2i", -0.0474, 0.1327, 0.2028], ["C", "2i", 0.0285, 0.6555, 0.9447], ["C", "2i", 0.0735, 0.0264, 0.7404], ["C", "2i", 0.0539, 0.8165, 0.8893], ["C", "2i", 0.052, 0.7586, 0.3957], ["C", "2i", 0.0976, 0.3347, 0.6305], ["C", "2i", 0.0611, 0.9125, 0.3419], ["C", "2i", 0.2262, 0.1191, 0.7656], ["C", "2i", 0.1878, 0.3651, 0.9852], ["C", "2i", 0.2374, 0.272, 0.7103], ["C", "2i", 0.2187, 0.5216, 0.9297], ["C", "2i", 0.3302, 0.7803, 0.5069], ["C", "2i", 0.3869, 0.2329, 0.9699], ["C", "2i", 0.3609, 0.5942, 0.1479], ["C", "2i", 0.3615, 0.2421, 0.3708], ["C", "2i", 0.3958, 0.7481, 0.0953], ["C", "2i", 0.4524, 0.536, 0.8646], ["C", "2i", 0.4657, 0.6724, 0.5922], ["H", "2i", -0.0101, 0.2137, 0.239], ["H", "2i", 0.1076, 0.4528, 0.5863], ["H", "2i", 0.0717, 0.9001, 0.9267], ["H", "2i", 0.1791, 0.9851, 0.3607], ["H", "2i", 0.1873, 0.8836, 0.5221], ["H", "2i", 0.1824, 0.5807, 0.1971], ["H", "2i", 0.2144, 0.1903, 0.4251], ["H", "2i", 0.3409, 0.0706, 0.8268], ["H", "2i", 0.2457, 0.8501, 0.1063], ["H", "2i", 0.3595, 0.3424, 0.7296], ["H", "2i", 0.3062, 0.6299, 0.645], ["H", "2i", 0.2427, 0.3244, 0.3148], ["H", "2i", 0.3665, 0.1152, 0.0127], ["H", "2i", 0.4869, 0.8238, 0.4531], ["H", "2i", 0.4052, 0.4318, 0.4256], ["H", "2i", 0.4841, 0.6538, 0.826], ["H", "2i", 0.4915, 0.1469, 0.3444], ["O", "2i", 0.1814, 0.6893, 0.475]], "relaxed_in": "r²SCAN+rVV10", "starting_structure": "a measured one from the Crystallography Open Database"}, "ground_state": {"method": "r²SCAN+rVV10", "program": "dft", "energy_above_hull_meV_per_atom": 159, "magnetic_order": "none"}, "notes_on_the_results": {"notes": ["By Löwdin's projections, O's p orbital along the axis of Vzz holds 1.25 electrons, and the two across it 1.73 each on average. These counts move charge from anions to cations, so they compare only between sites with like neighbours, and to about 0.03 electron. In our tests such counts followed large changes of a gradient, but not always those of about 10%.", "The remaining notes are on the crystal's structure and ground state.", "Its volume ends 7% smaller and its cell's a ends 9% shorter than in the measured structure from which it began. The calculation leaves out thermal and zero-point expansion.", "In our tests on crystals of molecules, so narrow a gap in r²SCAN+rVV10 was typically 25 to 40% narrower than HSE06's, which may itself be too narrow."]}, "run_times": {"this_property": ["r²SCAN+rVV10 single point with electric field gradients (72 atoms, 64 k-points): 43 s on 16 vCPUs (Intel Xeon).", "r²SCAN+rVV10 single point (72 atoms, 64 k-points): 26 s on 16 vCPUs (AMD EPYC).", "Together these used 18 vCPU-minutes."]}}